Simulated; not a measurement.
{"formula": "CaMg2Sb2", "space_group": "P-3m1", "property": "Raman spectrum", "method": {"name": "harmonic modes at Γ, from force constants by displacements in r²SCAN+rVV10, and Born charges and Raman tensors by perturbation theory in r²SCAN, with Placzek's formula for a powder's areas at 532 nm and 300 K, off resonance", "program": "Our DFT code, with our own scripts for the modes, their symmetries and their areas", "known_error": "In our tests on 40 insulators, half of 110 measured Raman lines were met within 1.4%, and nine in ten within 7%; the line of largest area was the one that is measured strongest in 8 of 10 crystals (whose spectra we took from memory), and no efficiency was set against a measured one."}, "notes": ["Strongest means of largest area. Widths aren't calculated, and a narrow line may stand taller.", "Only a few kinds of bond are examined in naming a mode's motion, so it may also stretch others.", "The values leave out spin–orbit coupling.", "The remaining notes are on the crystal's structure and ground state.", "Without spin–orbit coupling, a narrow gap in r²SCAN+rVV10 of a compound of Sb, Te, Hg or Tl can be too wide as well as too narrow.", "With spin–orbit coupling a gap in r²SCAN+rVV10 is usually too narrow, so it needn't be nearer the real one than the gap without."], "caution": "Some of these results are doubtful; see the notes after them.", "structure": {"cell": {"a": 4.647, "c": 7.523}, "sites": [["Ca", "1a", 0, 0, 0], ["Mg", "2d", "1/3", "2/3", 0.3687], ["Sb", "2d", "1/3", "2/3", 0.7548]], "relaxed_in": "r²SCAN+rVV10", "starting_structure": "a measured one from the Crystallography Open Database"}, "values": {"lines_allowed_by_symmetry": 4, "strongest_line_cm-1": 124, "strongest_line_percent_of_area": 44, "strongest_line_efficiency_1e-9_per_cm_per_sr": 1600, "total_efficiency_1e-9_per_cm_per_sr": 3700, "lines": [{"frequency_cm-1": 81, "symmetry": "Eg", "area_percent_of_strongest": 93, "kinetic_energy_and_motion": "Sb 89%"}, {"frequency_cm-1": 124, "symmetry": "A1g", "area_percent_of_strongest": 100, "kinetic_energy_and_motion": "Sb 99%"}, {"frequency_cm-1": 221, "symmetry": "A1g", "area_percent_of_strongest": 27, "kinetic_energy_and_motion": "Mg 99%; stretches Mg–Sb"}, {"frequency_cm-1": 245, "symmetry": "Eg", "area_percent_of_strongest": 5, "kinetic_energy_and_motion": "Mg 89%; stretches Mg–Sb"}], "optical_modes_by_where_symmetry_allows_them": {"Raman": "2A1g + 2Eg", "infrared": "2A2u + 2Eu"}, "mean_electronic_permittivity": 8.91}, "ground_state": {"method": "r²SCAN+rVV10", "program": "our DFT code", "energy_above_hull_meV_per_atom": 0, "magnetic_order": "none"}, "repeats": [{"of": "the Raman spectrum", "report": ["The force constants were calculated again, by displacements in VASP with r²SCAN+rVV10, on the first calculation's structure, with no atom relaxed again. The highest mode lies at 252 cm⁻¹. The line at 124 cm⁻¹ moves to 123. The strengths weren't repeated, so the choice of the strongest line is the first calculation's. They would be compared in PBEsol, whose gap here is under the 1 eV that VASP's permittivity needs to settle.", "A value that rests on strengths which weren't repeated (here the scattering efficiency of the strongest Raman line above 50 cm⁻¹; the scattering efficiency of all the Raman lines above 50 cm⁻¹, longitudinal ones aside; the share of the strongest Raman line in the spectrum's area) isn't checked by this."], "run_times": {"this_calculation": ["Our DFT code, PBEsol DFPT Raman tensors and χ⁽²⁾ with their ground state (5 atoms, 75 k-points, 1,152-point k-mesh for the density and further k-points of its own for the field's response): 2.1 min on 16 vCPUs (AMD EPYC)."]}}], "notes_on_the_results": {"notes": ["The line at 81 cm⁻¹ is 93% as strong as the strongest, so a small error could make them change places.", "In the vibration at 124 cm⁻¹, with the largest move of an atom taken as 0.1 Å, the first-order changes of length include +0.04 to +0.07 Å for Mg–Sb (2.84 to 2.90 Å long, and changing most at 2.90) and −0.06 Å for Ca–Sb (3.26 Å long).", "With a least direct gap of only 1.99 eV in r²SCAN+rVV10, the Raman strengths are rough, and in our test a gap of 1.2 eV gave ZnO the wrong strongest line. They grow fast as a gap narrows, so any error in the gap shows in them, and a laser of 2.33 eV that is near the real gap, or above it, gives other strengths, by resonance.", "A separate calculation of its harmonic spectrum, by frozen waves, found no imaginary mode at its own wavevectors."]}, "run_times": {"this_property": ["Our DFT code, r²SCAN+rVV10 finite-difference Γ-point phonons with their ground state (5 atoms, 144 k-points): 11 s on 16 vCPUs (AMD EPYC).", "Our DFT code, r²SCAN DFPT permittivity and Born charges with their ground state (5 atoms, 144 k-points, further k-points of its own for the field's response): 58 s on 4 vCPUs (AMD EPYC).", "Our DFT code, r²SCAN DFPT Raman tensors and χ⁽²⁾ with their ground state (5 atoms, 75 k-points, 486-point k-mesh for the density and further k-points of its own for the field's response): 54 s on 16 vCPUs (AMD EPYC).", "Together these used 21 vCPU-minutes."]}}